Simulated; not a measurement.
{"material": "amorphous Al₅₉Si₃₃Sr₈ oxide", "family": "silicate glasses and oxynitrides", "design": {"base": "Al", "second": "Si", "second_percent": 33, "third": "Sr", "third_percent": 8, "fourth": null, "fourth_percent": 0, "nitrogen": 0}, "nominal_atomic_percent": {"Al": 22.48, "O": 61.9, "Si": 12.57, "Sr": 3.05}, "method": "The learned potential PET-MAD-S 1.6 cooled 6 melts of about 98 atoms (starting temperature 3800 to 4100 K) at 84 to 91 K/ps, with its pressure corrected to DFT's, to 45% of their starting temperature, and then to 300 K in a few ps. r²SCAN+rVV10 then relaxed each glass's atoms and volume at 0 K. Springs kept the hot anions from pairing. So fast a quench leaves more disorder than a real glass has, and the composition may really crystallise or unmix. VASP then calculated the cells in r²SCAN+rVV10 at one k-point, without spin. A cell counts as relaxed if no force is over 0.15 eV/Å. A learned potential proposes how the ions follow a strain or a field, and directions in which it slides are pinned. That can leave one cell's modulus a fifth too high. The moduli are Voigt's averages, an upper bound. Neighbours are counted within 1.32 times the cation's usual distance to its three nearest anions, and their means are over the cations. The mean bond length averages each kind of bond's median. The formation energy is from the elements' crystals and molecules, whose runs had their own cutoff and k-meshes, with no correction. The electrons' responses are plain r²SCAN's. The spectrum is of independent electrons on a finer mesh, with the empty bands raised by HSE06's shift. Tauc's line is fitted where α is 30,000 to 200,000 per cm, and no gap is given where it ends well below the cells' lowest transitions. The index is at 633 nm, from ε∞ in a finite field, with that spectrum's dispersion.", "check_against_measurements": {"summary": "Against measurements on dense films and bulk glasses of oxides and oxynitrides, this method's mean error, and its root-mean-square error in a change, were: density 1% low and 5% (45 cases); Young's modulus 18% low and 21% (29 cases); index 1% high and 3% (34 cases); dielectric constant κ 3% low and 37% (76 cases); Tauc gap 13% low and 23% (31 cases, and 1 with no value). Over amorphous materials of all sorts, they were 1% high and 2% for 50 bond lengths, and 1% high and 13% for 53 coordination numbers. No formation energy or thermal conductivity was compared.", "properties": {"density": {"bar": "met", "least_change_taken_as_resolved": "12%"}, "Young's modulus": {"bar": "missed, with an error in a change of 21% (23% among films), against a bar of 11% and 64% for predicting no change", "least_change_taken_as_resolved": "26%"}, "refractive index": {"bar": "missed, with an error in a change of 4.1% among films, against a bar of 3.5% and 19% for predicting no change", "least_change_taken_as_resolved": "7%"}, "dielectric constant κ": {"bar": "missed, with an error in a change of 37% (45% among films), against a bar of 15% and 90% for predicting no change", "least_change_taken_as_resolved": "45%"}, "Tauc gap": {"bar": "missed, with an error in a change of 23%, against a bar of 9% and 39% for predicting no change", "least_change_taken_as_resolved": "26%"}, "mean bond length": {"bar": "missed, with an error in a change of 2.7% among films, against a bar of 2% and 22% for predicting no change", "least_change_taken_as_resolved": "4%"}, "mean coordination number": {"bar": "missed, with an error in a change of 13% (15% among films), against a bar of 10% and 69% for predicting no change", "least_change_taken_as_resolved": "17%"}}}, "density_g_per_cm3": {"mean": 3.0, "standard_error": 0.039, "cells": 6}, "youngs_modulus_gpa": {"mean": 102.252, "standard_error": 3.486, "cells": 6}, "refractive_index": {"mean": 1.621, "standard_error": 0.005, "cells": 4}, "static_dielectric_constant": {"mean": 7.614, "standard_error": 0.185, "cells": 4}, "tauc_gap_ev": {"mean": 6.169, "standard_error": 0.028, "cells": 4}, "mean_coordination": {"mean": 4.531, "standard_error": 0.035, "cells": 6}, "mean_bond_length_angstrom": {"mean": 1.86, "standard_error": 0.007, "cells": 6}, "formation_energy_ev_per_atom": {"mean": -3.145, "standard_error": 0.006, "cells": 6}, "reuss_lower_bound_on_youngs_modulus_gpa": 88.933, "neighbours": {"Al": {"O": {"number": 4.455, "median_distance_angstrom": 1.798}}, "O": {"Al": {"number": 1.615, "median_distance_angstrom": 1.798}, "Si": {"number": 0.816, "median_distance_angstrom": 1.628}, "Sr": {"number": 0.357, "median_distance_angstrom": 2.67}}, "Si": {"O": {"number": 4.014, "median_distance_angstrom": 1.628}}, "Sr": {"O": {"number": 7.222, "median_distance_angstrom": 2.67}}}, "spectrum": {"note": "Near and below the gap it includes the defect states that so fast a quench leaves.", "photon_energy_ev": [5.2, 5.7, 6.2, 6.7, 7.2, 7.7, 8.2, 8.7, 9.2], "epsilon_2": [0.0, 0.006, 0.019, 0.083, 0.206, 0.369, 0.593, 0.863, 1.155]}, "notes_on_the_results": {"remarks": ["HSE06's highest filled and lowest empty levels at Γ, which may be a defect's, lie 5.55, 5.81, 5.70, 5.74 eV apart in the cells. It puts the six levels on each side of the gap 1.15 eV further apart, on average, than r²SCAN does.", "Tauc's line is fitted to the cells' mean r²SCAN spectrum of independent electrons, raised by that much, where α is 30,000 to 200,000 cm⁻¹. α first reaches 10,000 cm⁻¹ at 6.45 eV and 100,000 cm⁻¹ at 7.95 eV.", "The cells' own indices are 1.634, 1.617, 1.619, 1.614, and those cells' mean density is 3.049 g/cm³."]}, "run_times": ["melt and quench on the learned potential PET-MAD-S 1.6 (with VASP's single points, to correct its pressure), 6 runs (97 to 100 atoms): 2,839 to 3,042 s each on 4 vCPUs (Intel Xeon).", "r²SCAN+rVV10 relaxation in VASP, 6 runs (97 to 100 atoms): 169 to 435 s each on 16 vCPUs (AMD EPYC, Intel Xeon).", "r²SCAN response to a field in VASP, 4 runs (97 to 100 atoms): 536 to 1,272 s each on 16 vCPUs (AMD EPYC, Intel Xeon).", "r²SCAN+rVV10 force constants in VASP, 4 runs (97 to 100 atoms): 518 to 617 s each on 16 vCPUs (AMD EPYC, Intel Xeon).", "r²SCAN+rVV10 elastic constants in VASP, 6 runs (97 to 100 atoms): 568 to 1,647 s each on 16 vCPUs (AMD EPYC, Intel Xeon).", "HSE06 levels in VASP, 4 runs (97 to 100 atoms): 119 to 171 s each on 16 vCPUs (AMD EPYC, Intel Xeon).", "r²SCAN optical spectrum in VASP, 4 runs (97 to 100 atoms): 369 to 944 s each on 16 vCPUs (AMD EPYC, Intel Xeon)."]}